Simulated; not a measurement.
{"formula": "TlMnF3", "space_group": "Pm-3m", "property": "electric field gradients and quadrupole couplings", "method": {"name": "r²SCAN+U (U = 1.7 eV on Mn)", "program": "dft", "known_error": "In our tests on 74 crystals, none a known magnet or with a U, 83 quadrupole couplings lay typically 10% from the measured ones, but small ones can be far off, and in four salts with nearly degenerate d orbitals Fe's Mössbauer splittings were mostly 1.6 to 3 times too large."}, "notes": ["The gradients are for atoms at rest. Vzz is the tensor's principal value of largest size.", "Spin–orbit coupling is left out, which can move the gradients at and beside Tl. In our tests it moved some heavy elements' by next to nothing, and Bi's in Bi₂Se₃ by over half.", "The gradients are those of the magnetic state, whose order, uneven filling of the orbitals or slight distortion can give a site a gradient or an asymmetry that the structure's symmetry forbids. Where it makes a site's atoms differ, the largest is given.", "The remaining notes are on the crystal's structure and ground state.", "In our tests on five chlorides and bromides, the gap in r²SCAN with a U was up to 1.5 eV too narrow. We have tested no fluoride, whose gap may be several eV too narrow.", "With spin–orbit coupling a gap in r²SCAN+U is usually too narrow, so it needn't be nearer the real one than the gap without.", "r²SCAN+U can choose the wrong magnetic order, or give one to a crystal that really has none."], "values": {"sites": {"Tl": {"Vzz_1e21_V_per_m2": 0.0}, "Mn": {"Vzz_1e21_V_per_m2": 0.0}, "F": {"Vzz_1e21_V_per_m2": 5.7, "asymmetry": 0.0, "Vzz_axis": "along ⟨100⟩ (towards a neighbouring Mn)"}}}, "structure": {"cell": {"a": 4.242}, "sites": [["Tl", "1a", 0, 0, 0], ["Mn", "1b", 0.5, 0.5, 0.5], ["F", "3c", 0, 0.5, 0.5]], "relaxed_in": "r²SCAN+U (U = 1.7 eV on Mn)", "starting_structure": "a calculated one from the Materials Project"}, "ground_state": {"method": "r²SCAN+U", "program": "dft", "energy_above_hull_meV_per_atom": 0, "magnetic_order": "antiferromagnetic"}, "notes_on_the_results": {"notes": ["Among the atoms of F, Vzz lies along 3 different directions.", "By Löwdin's projections, F's p orbital along the axis of Vzz holds 1.87 electrons, and the two across it 1.91 each on average. These counts move charge from anions to cations, so they compare only between sites with like neighbours, and to about 0.03 electron. In our tests an imbalance of under 0.2 electron followed the gradient poorly."]}, "run_times": {"this_property": ["r²SCAN+U single point with electric field gradients (10 atoms, 6×6×6 k-mesh, spin-polarised): 10 s on 4 vCPUs (Intel Xeon).", "r²SCAN+U single point (10 atoms, 6×6×6 k-mesh, spin-polarised): 14 s on 4 vCPUs (Intel Xeon).", "Together these used 96 vCPU-seconds."]}}